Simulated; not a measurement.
{"formula": "MnSeO4·5H2O", "space_group": "P-1", "property": "effective masses", "method": {"name": "r²SCAN+U+rVV10 without spin–orbit coupling or phonons, as the bare bands' conductivity masses, averaged over each edge's carriers at 300 K", "program": "The DFT code and BoltzTraP2 26.3.1"}, "notes": ["A carrier's mass is the harmonic mean over directions.", "The distance to the next band is the least at one k-point, among the states within 0.1 eV of the edge.", "A density-of-states mass is that of one band with both spins which would hold as many carriers.", "The moments are held in their order, which a real crystal may have lost at 300 K. Another order, even of nearly the same energy, can halve or double a heavy mass.", "Values are capped at 50 mₑ. A heavier mass is only rough, and the interpolation's noise can make it far too light.", "These masses can depend strongly on the U, and with the same U two codes differed by a quarter in one of our tests. Real carriers in such a crystal may hop as small polarons, which are left out.", "Coordinates of k are in the reciprocal axes of the conventional cell.", "The remaining notes are on the crystal's structure and ground state.", "In our tests on oxides of divalent Mn or Ni, the gap in r²SCAN with a U was mostly too narrow, by up to 1.8 eV.", "r²SCAN+U+rVV10 can choose the wrong magnetic order, or give one to a crystal that really has none."], "caution": "Some of these results are doubtful; see the notes after them.", "values": {"electron_mass_mₑ": 0.63, "electron_masses_by_direction_mₑ": {"at 9° from b": 0.59, "at 6° from the normal to the bc plane": 0.62, "at 7° from the normal to the ab plane": 0.7}, "electron_density_of_states_mass_mₑ": 0.42, "effective_density_of_conduction_states_at_300_K_per_cm3": 6.9e+18, "conduction_bottom_at": "Γ", "distance_to_the_next_conduction_band_of_its_spin_eV": 0.81, "distance_to_the_conduction_bottom_of_the_other_spin_eV": 0.06, "hole_mass_mₑ": 13, "hole_masses_by_direction_mₑ": {"along b": 4.5, "at 4° from the normal to the bc plane": "over 50", "normal to the ab plane": "over 50"}, "hole_density_of_states_mass_mₑ": 7.4, "effective_density_of_valence_states_at_300_K_per_cm3": 5e+20, "valence_top_at": "zone-boundary point k = (0, 0, 0.5)", "distance_to_the_next_valence_band_of_its_spin_eV": 0.15, "distance_to_the_valence_top_of_the_other_spin_eV": 2.07}, "structure": {"cell": {"a": 6.235, "b": 6.333, "c": 10.614, "alpha": 76.39, "beta": 82.23, "gamma": 70.71}, "sites": [["Mn", "1a", 0, 0, 0], ["Mn", "1g", 0, 0.5, 0.5], ["H", "2i", 0.103, 0.3219, 0.0973], ["H", "2i", 0.1304, 0.1481, 0.7102], ["H", "2i", 0.1656, 0.6207, 0.8774], ["H", "2i", 0.2231, 0.8012, 0.5112], ["H", "2i", 0.2526, 0.6203, 0.6442], ["H", "2i", 0.2621, 0.9362, 0.2977], ["H", "2i", 0.2955, 0.1089, 0.3702], ["H", "2i", 0.3592, 0.1518, 0.6301], ["H", "2i", 0.3599, 0.1739, 0.8678], ["H", "2i", 0.447, 0.901, 0.8911], ["Se", "2i", 0.3573, 0.5244, 0.211], ["O", "2i", 0.0275, 0.7285, 0.9088], ["O", "2i", 0.1491, 0.7033, 0.5752], ["O", "2i", 0.174, 0.7841, 0.1757], ["O", "2i", 0.1947, 0.1879, 0.6229], ["O", "2i", 0.2918, 0.4038, 0.3604], ["O", "2i", 0.3146, 0.0354, 0.8986], ["O", "2i", 0.3402, 0.9462, 0.3685], ["O", "2i", 0.3538, 0.367, 0.1092], ["O", "2i", 0.3866, 0.4498, 0.7933]], "relaxed_in": "r²SCAN+U+rVV10 (U = 1.7 eV on Mn)", "starting_structure": "a measured one from the Crystallography Open Database"}, "ground_state": {"method": "r²SCAN+U+rVV10", "program": "dft", "energy_above_hull_meV_per_atom": 14, "magnetic_order": "ferromagnetic", "kind_of_order_is_decided_in_this_method": false}, "notes_on_the_results": {"notes": ["The valence band comes within 0.02 eV of its top at Γ too.", "Holes, whose edge lies at the zone-boundary point k = (0, 0, 0.5): 4.54 mₑ along b, 84 at 4° from the normal to the bc plane and 3000 normal to the ab plane, with a harmonic mean of 12.9. Their band comes within 0.02 eV of that edge at Γ, where the gap counts as direct. Their density-of-states mass, that of one band with both spins which would hold as many carriers as all their valleys do, is 7.37 mₑ. At the edge's own wavevector, the next band of its spin lies 0.21 eV lower. Among the states within 0.1 eV of the edge, that vertical distance falls to about 0.15 eV. The other spin's edge lies about 2.07 eV lower.", "The remaining notes are on the crystal's structure and ground state.", "The magnetic order is undecided, since the lowest states are too close to rank with confidence.", "The gap depends on the order: in r²SCAN+U+rVV10 and on the same k-points, another state, with opposed spins and no net moment, has a gap that is 0.08 eV wider."], "on_the_method": {"known_error": "We have no test on magnets or on bands as narrow as its holes', whose masses depend strongly on the functional and the U, and whose real carriers often hop as small polarons."}}, "run_times": {"this_property": ["r²SCAN+U+rVV10 single point with band energies, 5 runs (42 atoms, 108 k-points, spin-polarised): from 50 s (bands at 82 k-points) to 1.8 min (bands at 320 k-points) on 16 vCPUs (AMD EPYC), summing to 5.9 min.", "BoltzTraP2, band interpolation and Boltzmann transport (42 atoms, 5 bands, 483 irreducible k-points): 5 s on 4 vCPUs (Intel Xeon).", "Together these used 94 vCPU-minutes."]}}